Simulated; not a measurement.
{"formula": "InP3O9", "space_group": "Cc", "property": "large polarons", "method": {"name": "r²SCAN, by Fröhlich's model and Feynman's solution of it, from the band masses, the Born charges and the vibrations at Γ", "program": "dft", "known_error": "In our tests on six simple semiconductors and halides, the electrons' coupling lay within 20% of the value that follows from measurements in five (listed by Devreese, arXiv:cond-mat/0004497) and was half of it in CuCl (whose measured phonon we took from memory), and holes, edges of d or f bands and compounds of Pb, Bi or Po weren't tested."}, "notes": ["Spin–orbit coupling is left out. Where an edge is made of the levels of In, other than s levels, it can change that carrier's mass severalfold, and the other values change with the mass.", "Masses are in electron masses, at the polar phonons' energy from each band edge, and α is the Fröhlich coupling. The model leaves out short-range forces, which can trap a carrier whatever its α.", "Here k is in the reciprocal vectors of the cell that is given.", "The remaining notes are on the crystal's structure and ground state.", "The gap in r²SCAN is typically 20 to 30% too narrow, by our tests."], "values": {"electron_frohlich_coupling": 2.42, "electron_polaron_binding_meV": 177, "electron_polaron_mass_m_e": 0.99, "hole_frohlich_coupling": null, "hole_polaron_binding_meV": null, "hole_polaron_mass_m_e": null, "mean_longitudinal_polar_phonon_meV": 71}, "structure": {"cell": {"a": 13.616, "b": 6.611, "c": 9.703, "beta": 127.56}, "sites": [["In", "4a", 0, 0.2352, 0], ["P", "4a", 0.1447, 0.1045, 0.8289], ["P", "4a", 0.2438, 0.4291, 0.7293], ["P", "4a", 0.355, 0.0835, 0.671], ["O", "4a", 0.0367, 0.1198, 0.831], ["O", "4a", 0.1359, 0.0478, 0.2086], ["O", "4a", 0.1605, 0.4167, 0.0973], ["O", "4a", 0.1685, 0.3211, 0.785], ["O", "4a", 0.2599, 0.2599, 0.6267], ["O", "4a", 0.27, 0.073, 0.0189], ["O", "4a", 0.3661, 0.4944, 0.8902], ["O", "4a", 0.397, 0.0142, 0.3372], ["O", "4a", 0.4523, 0.1621, 0.6598]], "relaxed_in": "r²SCAN", "starting_structure": "a calculated one from the Materials Project"}, "ground_state": {"method": "r²SCAN", "program": "dft", "energy_above_hull_meV_per_atom": 0, "magnetic_order": "none"}, "notes_on_the_results": {"notes": ["ε∞ is 2.55 and ε₀ is 5.51, and 1/ε∞ − 1/ε₀, as a mean over directions, is 0.210. The longitudinal polar modes that screen most lie between 22 and 163 meV. One mean stands for them only roughly.", "Electrons, at Γ: the conductivity mass is 0.61, and α uses ⟨√m⟩² = 0.60. Summed over the polar modes, α is 2.42, and with a mean phonon of 71 meV the length √(ħ/2mω) is 9.5 Å. The polaron is bound by 177 meV, and its mass is 0.99.", "Holes, at Γ: the conductivity mass is 7.4, and α uses ⟨√m⟩² = 5.9. Summed over the polar modes, α is 7.62, and with a mean phonon of 71 meV the length √(ħ/2mω) is 3.0 Å. The polaron is bound by 642 meV, and its mass is 240. With the band's anisotropy, the coupling adds to the polaron's mass, to first order, as α = 9.26 would in a round band. By direction and band, the masses run from about 1.4 to 15 or more, so one mass stands for them only roughly. The polaron's binding and mass are unsure, since so strongly coupled a carrier may well trap itself and hop, which a large polaron's model doesn't describe. Many carriers would lie further from the edge than the band was followed, so the conductivity mass and the polaron's mass are rough. None of these numbers for the holes counts as a value, since in some directions their band turns back short of the energy at which its mass is fitted, so that the fitted masses jump from one direction to the next, and since in r²SCAN another valley at the zone-boundary point k = (0.5, 0.5, −0.5), or a flat stretch of the band, lies within 0.05 eV of their edge, and the model leaves that out.", "Each band within 0.12 eV of an edge is calculated out to 0.4 Å⁻¹ from it, and interpolated smoothly between the calculated directions. The conductivity mass is from the carriers' mean squared speed in those bands, by Boltzmann's weights. Their kT is set to two fifths of the phonons' energy, so that a parabolic band's current would be carried at that energy.", "For the coupling and the range of masses, a band is taken as a parabola in each direction, which understates α and the polaron's mass where it flattens further out. Where it doesn't reach the phonons' energy, the parabola is fitted where it comes nearest to that, and is rough. In the coupling, a split-off band counts by its Boltzmann factor at 300 K, or is left out if it's over 0.04 eV away and flat in some direction. A polaron's mass is the conductivity mass times the factor that Feynman's whole solution gives for the ellipsoid that best fits its band."]}, "run_times": {"this_property": ["r²SCAN DFPT Γ-point phonons, permittivity and Born charges with their ground state (26 atoms, 36 k-points, further k-points of its own for the field's response): 65 s on 16 vCPUs (AMD EPYC).", "r²SCAN single point with band energies, 4 runs (26 atoms, 36 k-points): from 12 s (bands at 22 k-points) to 38 s (bands at 105 k-points) on 16 vCPUs (AMD EPYC), summing to 78 s.", "Together these used 38 vCPU-minutes."]}}